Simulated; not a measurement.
{"formula": "TlInTe2", "space_group": "I4/mcm", "property": "the elastic constants, and the bulk, shear and Young's moduli, in a hybrid", "method": {"name": "small strains in a hybrid, starting from the crystal as relaxed in PBE0", "program": "dft", "run_in": "PBE0", "as_run": ["The DFT code strained the relaxed crystal in PBE0. Its stresses are corrected for a coarse k-mesh by runs of r²SCAN."], "in_general": "The crystal is strained slightly along each independent direction, in the hybrid that relaxed it and its own magnetic order. Each cell's atoms are relaxed on a coarse k-mesh, and r²SCAN's change of stress on a fine one corrects for that, except in a magnetic or correlated insulator, or where a strain nearly closes r²SCAN's gap. The moduli are Hill's means at 0 K. The DFT code relaxes the crystal and each strained cell's atoms, and gives the stresses. Our own scripts combine them and fit the constants."}, "notes": ["The DFT code strained the relaxed crystal in PBE0. Its stresses are corrected for a coarse k-mesh by runs of r²SCAN."], "values": {"bulk_modulus_in_GPa": 22, "shear_modulus_in_GPa": 13, "Young's_modulus_in_GPa": 32}, "structure": {"cell": {"a": 8.643, "c": 7.276}, "sites": [["Tl", "4a", 0, 0, 0.25], ["In", "4b", 0, 0.5, 0.25], ["Te", "8h", 0.1763, 0.6763, 0]], "relaxed_in": "PBE0", "starting_structure": "a measured one from the Crystallography Open Database"}, "notes_on_the_results": {"notes": ["Elastic constants in GPa (atoms relaxed under strains of about 1%, x along a and y in the plane of a and b): C₁₁ = 33.0, C₁₂ = 14.2, C₁₃ = 11.3, C₃₃ = 58.4, C₄₄ = 12.0, C₆₆ = 11.8.", "A polycrystal, by Hill's mean: bulk modulus 21.5 GPa, shear modulus 12.6 GPa, Young's modulus 31.6 GPa, Poisson's ratio 0.26.", "Held at PBE0's lattice and not its own, and with its atoms relaxed, r²SCAN gives a bulk modulus of 23.8 GPa and a shear modulus of 13.5 GPa."]}, "run_times": {"this_calculation": ["r²SCAN relaxation in a fixed cell for the elastic constants, 3 runs (8 atoms, 4×4×4 k-mesh): from 29 s (3 steps) to 48 s (4 steps) on 4 vCPUs, summing to 1.9 min.", "r²SCAN relaxation in a fixed cell for the elastic constants, 2 runs (8 atoms, 4×4×4 k-mesh, 5 steps): 17 to 26 s each on 16 vCPUs (Intel Xeon).", "PBE0 relaxation in a fixed cell for the elastic constants, 4 runs (8 atoms, 3×3×3 k-mesh, 3 steps): 76 s to 1.7 min each on 16 vCPUs, summing to 6.0 min.", "r²SCAN single point for the elastic constants, 8 runs (8 atoms): from 6 s (3×3×3 k-mesh) to 12 s (4×4×4 k-mesh) on 4 vCPUs (Intel Xeon), summing to 70 s.", "Together these used 2.0 vCPU-hours."]}}